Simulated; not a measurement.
{"formula": "Ag2Pb2NpO6", "space_group": "C2/m", "property": "relaxed structure and formation energy", "method": {"name": "r²SCAN", "program": "dft", "known_error": "On compounds of Pa to Cm in our tests, with or without rVV10, it missed over 50 measured formation enthalpies by 0.07 to 0.08 eV per atom and 147 volumes by 2.2% on average."}, "notes": ["A learned potential took the relaxation's first steps, and DFT finished it. No distortion of lower symmetry was looked for, except any that an order of spins or orbitals brings, so the crystal may be unstable against one.", "The values with spin–orbit coupling rest on a further run, with no atom moved and the spins started along c. All the others leave it out. With Pa to Cm we haven't tested the coupling's effect on the formation energy against measurement, and it can differ much between functionals and between programs.", "The hull is built from a list of measured and predicted phases of these elements, in the same method. Most of those were relaxed by a learned potential and then loosely by DFT, which in a few left the potential's cell as it was.", "In our tests the cohesive energies of 22 transition metals missed by 0.4 eV per atom on average, and a compound carries its elements' errors in proportion.", "In our tests the cohesive energies of Th to Cm missed by up to 1 eV per atom.", "Without spin–orbit coupling, which lowers free atoms of Tl, Pb, Bi and Po, the cohesive energy is too high.", "A label such as O1 counts that element's sites, in the structure's order.", "The formation energy is relative to fcc Ag, fcc Pb, α-Np and O₂ molecules.", "Our list of phases has no other structure of this formula, so none was compared.", "A partly filled 5f shell has several states in r²SCAN, and a calculation can end in one that is up to 0.1 eV per atom above the lowest, with another gap and another ranking of the magnetic orders.", "The moments on neptunium are the spins alone, without the orbital moment, which opposes the spin and is usually as large or larger. The real moments on neptunium, and their order, may be quite different, or they may vanish.", "Neptunium has no stable isotope, so this crystal is radioactive.", "With spin–orbit coupling a gap in r²SCAN is usually too narrow, so it needn't be nearer the real one than the gap without.", "r²SCAN can choose the wrong magnetic order, or give one to a crystal that really has none."], "caution": "Some of these results are doubtful; see the notes after them.", "values": {"formation_energy_eV_per_atom": -1.577, "energy_above_hull_meV_per_atom": 80, "cohesive_energy_eV_per_atom": 4.56, "band_gap_eV": 1.74, "gap_is_direct": false, "least_direct_gap_eV": 1.8, "density_g_per_cm3": 7.24, "volume_Å3_per_atom": 20.09, "magnetic_order": "ferromagnetic", "kind_of_order_is_decided_in_this_method": false, "net_moment_μB_per_formula_unit": 1.0, "formation_energy_with_spin_orbit_eV_per_atom": -1.538, "band_gap_with_spin_orbit_eV": 1.47, "dimensions_of_bonding": 3, "is_polar": false, "nearest_neighbours_Å": {"Np–O": 1.84, "Ag–O": 2.06, "Pb–O": 2.34}, "neighbours": {"Ag": "2 O at 2.06 Å (176° apart)", "Pb": "6 O (2 at 2.34, 2 at 2.55 and 2 at 2.89 Å)", "Np": "6 O (2 at 1.84 and 4 at 2.23 Å, the nearest two 180° apart) [NpO₆ octahedron, uneven bonds, angles 81 to 99°]", "O1": "1 Np at 1.84 Å and 2 Pb at 2.89 Å", "O2": "1 Ag at 2.06 Å, 1 Np at 2.23 Å and 2 Pb at 2.34 and 2.55 Å"}, "shortest_distances_of_other_pairs_Å": {"Ag–Ag": 3.27, "Pb–Np": 3.53, "Ag–Np": 3.59, "Pb–Pb": 3.67, "Ag–Pb": 3.72}, "lowest_mixture_of_other_formulas": [{"formula": "PbNpO4", "space_group": "Pbcm", "share_of_atoms": 0.545, "formation_energy_eV_per_atom": -2.509, "structure_is_by_analogy": true}, {"formula": "Ag2PbO2", "space_group": "C2/c", "share_of_atoms": 0.455, "formation_energy_eV_per_atom": -0.634, "structure_is_from": "the Materials Project"}], "energy_above_that_mixture_meV_per_atom": 80}, "structure": {"cell": {"a": 6.657, "b": 10.732, "c": 6.396, "beta": 104.7}, "sites": [["Ag", "4g", 0, 0.1522, 0], ["Pb", "4h", 0, 0.3292, 0.5], ["Np", "2c", 0, 0, 0.5], ["O", "4i", 0.2606, 0, 0.6885], ["O", "8j", 0.1102, 0.1581, 0.3309]], "relaxed_in": "r²SCAN", "before_relaxation": {"source": "a calculated one from the Alexandria database", "space_group": "C2/m", "cell": {"a": 6.532, "b": 11.008, "c": 6.414, "beta": 100.43}, "sites": [["Ag", "4g", 0, 0.1452, 0], ["Pb", "4h", 0, 0.329, 0.5], ["Np", "2c", 0, 0, 0.5], ["O", "4i", 0.271, 0, 0.6721], ["O", "8j", 0.1149, 0.1521, 0.3258]]}}, "notes_on_the_results": {"notes": ["Another state ties with parallel spins, which are shown by convention.", "The lowest orders that were compared lie within 1 meV per magnetic atom of each other, so in this method the crystal would order only below about 10 K, if at all, unless other pairs of spins couple more strongly.", "Through its 6 O, Pb shares edges with 3 Pb and 3 Np. Through its 6 O, Np shares edges with 6 Pb. That count leaves out Ag.", "The magnetic order is undecided, since the lowest states are too close to rank with confidence.", "The gap depends on the order: in r²SCAN and on the same k-points, another state, with opposed spins and no net moment, has a gap that is 0.10 eV wider.", "The band gap is indirect, from the zone-boundary point k = (0.5, 0.5, 0) to the zone-boundary point k = (0, 0, 0.5). Both edges of the gap belong to the majority spin. The least direct gap within one spin lies at the zone-boundary point k = (0, 0, 0.5). r²SCAN puts the filled 5f levels of neptunium too high and the empty ones too low, so the real gap may be much wider than r²SCAN's, as it was by 1.5 to 2 eV in our tests of three dioxides. Here k is in the reciprocal axes of the conventional cell."]}, "run_times": {"relaxation_and_ground_state": ["The learned potential PET-OMat, first guess at the structure, which DFT may not use (11 atoms): 11 s on 4 vCPUs (Intel Xeon).", "r²SCAN single point, 7 runs: from 14 s (11 atoms, 45 k-points, light settings) to 68 s (22 atoms, 24 k-points, spin-polarised, light settings) on 4 vCPUs (Intel Xeon), summing to 4.6 min.", "r²SCAN single point, 13 runs (spin-polarised): from 13 s (11 atoms, 45 k-points) to 75 s (22 atoms, 32 k-points, light settings) on 16 vCPUs, summing to 8.0 min.", "r²SCAN relaxation (11 atoms, 45 k-points, spin-polarised, 12 steps): 87 s on 16 vCPUs (Intel Xeon).", "r²SCAN single point with band energies, 2 runs (11 atoms, 192 k-points, spin-polarised): 38 s (bands at 23 k-points) and 93 s (bands at 75 k-points) on 16 vCPUs (Intel Xeon).", "r²SCAN single point with band energies (11 atoms, 24 k-points, bands at 15 k-points, spin-polarised): 35 s on 4 vCPUs (Intel Xeon).", "r²SCAN+SOC single point with band energies, 2 runs (11 atoms, 24 k-points): 63 s (bands at 15 k-points) and 5.2 min (with a search for the band edges over many further k-points) on 16 vCPUs (Intel Xeon).", "Together these used 5.1 vCPU-hours."]}}